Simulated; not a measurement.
{"material": "rutile TiO₂ with 1 La for Ti and 1 F for O in 16 formula units, in the lowest arrangement found, stress-free", "wanted": "its energy against competing phases", "series": ["rutile TiO₂ with 1 M for Ti and 1 F for O in 16 formula units, in the lowest arrangement found, stress-free: M changes", "rutile TiO₂ with 1 La for Ti in 16 formula units, made neutral, in the lowest arrangement found, stress-free: what makes it neutral changes", "rutile TiO₂ with n times 1 La for Ti and 1 F for O, in the lowest arrangement found, stress-free: the share changes"], "method": "Plane-wave PAW DFT in VASP 6.6.1 (a patched build, r10), at 0 K and without spin, in a neutral periodic cell, Ti₁₅LaO₃₁F. It has a cutoff of 600 eV, mostly the GW potentials, a correction for Pulay stress, and 8 k-points, moved a quarter of a step off Γ. The learned potential PET-MAD relaxed all 8 distinct arrangements of the added and missing atoms. It then searched for distortions from 178 shaken starts, and PBEsol relaxed its lowest 6 minima and went on from the lowest. The arrangements had two searches, of which the second and longer favoured symmetric ones, and replaced the first only if PBEsol put it 3 meV per formula unit lower. Each functional relaxed the atoms and the lattice itself, and went on downhill wherever a vibration at Γ was unstable, alone or with a strain, whose stiffness was taken from the learned potential. So only distortions with this cell's period were tried. Each other phase has its own search and relaxations, in a cell and on a k-mesh of its own. The α-PbO₂-type cell had no test of its vibrations in DFT. HSE06's energies are for the r²SCAN+rVV10 structures, as PBEsol's on a fine k-mesh plus the hybrid's change from it on a coarse one.", "definitions": "A formula unit is that of the undoped host, TiO₂, with its share of any added or missing atoms. Energies have no zero-point or thermal part, and no surfaces. A cell's framework is the bonds of the cations on Ti's sites, up to 1.3 times each one's mean length. The cell counts as its phase while it keeps most of the ideal framework's bonds, gains few others, and keeps roughly its shape, so it may be tilted, distorted, or rebuilt around a dopant. Coordinations are Hoppe's effective ones.", "known_errors": ["Against measurements, where the first method is judged by marks that were set beforehand.", "The enthalpy from undoped rutile to anatase, brookite and α-PbO₂-type TiO₂, in r²SCAN+rVV10, PBEsol, the LDA and HSE06: 3 changes are off by 169%, 287%, 240% and 305% of their mean size (mark 50%); the sign is right in 0, 0, 0 and 0 of 3 (mark 100%). That misses.", "Every method here puts undoped anatase, brookite and α-PbO₂-type TiO₂ below rutile, though all three are measured to lie above it.", "In four cases, finer k-meshes moved these energies by up to 1.5 meV per formula unit (6% of that difference), and HSE06's by up to 4 meV (1% of that one).", "A doped cell is one arrangement, and not an average over them. So the arrangement, and the cell's shape, can decide the sign of a change, and of a trend with the share.", "The learned potential slightly favours polar forms. Of the first 135 cells that were searched again from another seed, two ended lower, by 1 and 4 meV per formula unit. "], "the anatase phase's energy over the rutile one's, in meV per formula unit": {"r²SCAN+rVV10": -22.8, "PBEsol": -79.8, "LDA": -48.6, "HSE06": -121.6, "methods_agree_on_the_sign": "yes"}, "the α-PbO₂-type phase's energy over the rutile one's, in meV per formula unit": {"r²SCAN+rVV10": -53.6, "PBEsol": -44.2, "LDA": -53.7, "HSE06": -34.7, "methods_agree_on_the_sign": "yes"}, "changes": {"from": "rutile TiO₂, stress-free", "the anatase phase's energy over the rutile one's, in meV per formula unit": {"r²SCAN+rVV10": -18.5, "PBEsol": -17.0, "LDA": -14.0, "HSE06": -30.3, "methods_agree_on_the_sign": "yes"}, "the α-PbO₂-type phase's energy over the rutile one's, in meV per formula unit": {"r²SCAN+rVV10": -27.0, "PBEsol": -21.8, "LDA": -25.2, "HSE06": -28.5, "methods_agree_on_the_sign": "yes"}}, "each_phase_in_r²SCAN+rVV10": {"rutile": {"space_group": "Cm", "a_b_c_A": [4.633, 4.625, 3.021], "volume_per_formula_unit_A3": 32.35, "mean_bond_A_and_coordination": {"Ti": [1.947, 5.6], "La": [2.304, 6.1]}, "framework's_bonds": {"ideal": 96, "lost": 0, "new": 2}, "largest_shift_from_an_ideal_site_A": 0.5, "HSE06_gap_eV": 3.52}, "anatase": {"space_group": "Pm", "a_b_c_A": [3.786, 3.784, 9.996], "volume_per_formula_unit_A3": 35.8, "mean_bond_A_and_coordination": {"Ti": [1.937, 5.7], "La": [2.342, 5.9]}, "framework's_bonds": {"ideal": 96, "lost": 2, "new": 0}, "largest_shift_from_an_ideal_site_A": 0.76, "HSE06_gap_eV": 3.52}, "α-PbO₂-type": {"space_group": "P1", "a_b_c_A": [4.615, 5.54, 4.959], "volume_per_formula_unit_A3": 31.69, "mean_bond_A_and_coordination": {"Ti": [1.937, 5.4], "La": [2.341, 6.3]}, "framework's_bonds": {"ideal": 96, "lost": 0, "new": 2}, "largest_shift_from_an_ideal_site_A": 0.56, "HSE06_gap_eV": 4.18}}, "notes_on_the_results": {"doubts": ["The rutile cell is partly rebuilt, since its framework has 2 bonds that the ideal phase lacks.", "The α-PbO₂-type cell is partly rebuilt, since its framework has 2 bonds that the ideal phase lacks."]}, "run_times": ["a search with the learned potential PET-MAD, 3 runs (48 atoms): 210 to 344 s each on 16 vCPUs (AMD EPYC, Intel Xeon).", "a search with the learned potential PET-MAD, 3 runs (48 atoms): 245 to 428 s each on 32 vCPUs (AMD EPYC, Intel Xeon).", "PBEsol relaxation in VASP, 17 runs (48 atoms): 137 to 1,202 s each on 32 vCPUs (AMD EPYC, Intel Xeon).", "PBEsol forces on displaced atoms in VASP, 20 runs (48 atoms): 1,304 to 3,597 s each on 32 vCPUs (AMD EPYC, Intel Xeon).", "a relaxation in VASP, with no result as it passed its time limit: 7,204 s on 32 vCPUs (Intel Xeon).", "r²SCAN+rVV10 relaxation in VASP, 5 runs (48 atoms): 489 to 1,863 s each on 32 vCPUs (AMD EPYC).", "PBEsol permittivity and Born charges by perturbation theory in VASP, 3 runs (48 atoms): 2,014 to 5,371 s each on 32 vCPUs (AMD EPYC, Intel Xeon).", "r²SCAN+rVV10 forces on displaced atoms in VASP, 11 runs (48 atoms): 966 to 2,591 s each on 32 vCPUs (AMD EPYC).", "r²SCAN+rVV10 relaxation under constant forces in VASP, 4 runs (48 atoms): 1,788 to 2,949 s each on 32 vCPUs (AMD EPYC, Intel Xeon).", "r²SCAN+rVV10 levels on a fine mesh in VASP (48 atoms): 1,879 s on 32 vCPUs (AMD EPYC).", "PBEsol relaxation under constant forces in VASP, 3 runs (48 atoms): 522 to 1,305 s each on 32 vCPUs (AMD EPYC).", "PBEsol levels on a fine mesh in VASP, 4 runs (48 atoms): 522 to 1,070 s each on 32 vCPUs (AMD EPYC, Intel Xeon).", "LDA relaxation in VASP, 3 runs (48 atoms): 282 to 827 s each on 32 vCPUs (AMD EPYC, Intel Xeon).", "LDA forces on displaced atoms in VASP, 6 runs (48 atoms): 218 to 2,544 s each on 32 vCPUs (AMD EPYC, Intel Xeon).", "LDA permittivity and Born charges by perturbation theory in VASP (48 atoms): 4,272 s on 32 vCPUs (Intel Xeon).", "LDA relaxation under constant forces in VASP, 2 runs (48 atoms): 1,112 to 1,131 s each on 32 vCPUs (AMD EPYC).", "LDA levels on a fine mesh in VASP (48 atoms): 910 s on 32 vCPUs (AMD EPYC).", "HSE06 single point in VASP, 3 runs (48 atoms): 1,313 to 2,568 s each on 32 vCPUs (AMD EPYC).", "dielectric-dependent hybrid single point in VASP (48 atoms): 1,843 s on 32 vCPUs (AMD EPYC)."]}